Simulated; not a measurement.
{"formula": "CaAl2Ge2O8", "space_group": "P-3", "property": "Seebeck coefficient against doping and temperature", "of": {"carriers": "holes"}, "method": {"name": "Boltzmann equation at a constant relaxation time, on r²SCAN's bands with spin–orbit coupling", "program": "The DFT code and BoltzTraP2 26.3.1", "known_error": "In our only tests with gaps over 1 eV in r²SCAN, on three oxides and TiCoSb, whose gaps reach 2.2 eV, it fell short of all 14 measured coefficients, typically by a third."}, "notes": ["BoltzTraP2 interpolated the bands from 94 k-points that symmetry leaves distinct, and misses further points near the edges by about 1 meV.", "Each mass is that of one parabolic band with as many holes and the same conductivity or Seebeck coefficient.", "The values without an axis are for grains of all orientations side by side.", "While one sign of carrier conducts, the coefficient depends on how the relaxation time changes with energy, and not on its length. The second set of values has scattering in proportion to the density of states, which in doped crystals missed measurements by more, nearly always falling short, and sometimes had the wrong sign.", "Doping only moves the Fermi level in the static crystal's bands, which is crude at 10²¹ per cm³. Phonon drag and polarons are left out, and whether the crystal can be so doped or so heated isn't calculated.", "The remaining notes are on the crystal's structure and ground state.", "The gap in r²SCAN is typically 20 to 30% too narrow, by our tests."], "caution": "Some of these results are doubtful; see the notes after them.", "values": {"net_doping_per_cm3": [1e+18, 1e+19, 1e+20, 1e+21], "seebeck_coefficient_microvolt_per_K": {"300 K": [774, 576, 377, 178], "600 K": [822, 624, 426, 226], "900 K": [866, 668, 469, 272]}, "seebeck_coefficient_with_scattering_by_density_of_states_microvolt_per_K": {"300 K": [756, 558, 359, 164], "600 K": [830, 631, 433, 238], "900 K": [875, 676, 478, 282]}, "seebeck_coefficient_by_axis_microvolt_per_K": {"a": {"300 K": [765, 567, 368, 166], "600 K": [808, 609, 411, 210], "900 K": [842, 644, 445, 247]}, "c": {"300 K": [918, 719, 520, 311], "600 K": [909, 711, 512, 309], "900 K": [953, 754, 556, 357]}}, "conductivity_over_relaxation_time_1e18_per_ohm_m_s": {"300 K": [0.0027, 0.027, 0.27, 2.5], "600 K": [0.0017, 0.017, 0.17, 1.6], "900 K": [0.0014, 0.014, 0.14, 1.3]}, "conductivity_over_relaxation_time_by_axis_1e18_per_ohm_m_s": {"a": {"300 K": [0.0039, 0.039, 0.38, 3.4], "600 K": [0.0022, 0.022, 0.22, 2.0], "900 K": [0.0016, 0.016, 0.16, 1.5]}, "c": {"300 K": [0.00048, 0.0049, 0.049, 0.57], "600 K": [0.00076, 0.0076, 0.077, 0.8], "900 K": [0.0009, 0.009, 0.09, 0.92]}}, "fermi_level_below_the_valence_band_top_eV": {"300 K": [-0.19, -0.13, -0.07, 0.0], "600 K": [-0.42, -0.3, -0.18, -0.05], "900 K": [-0.66, -0.48, -0.3, -0.12]}, "conductivity_mass_in_electron_masses": {"300 K": [10, 10, 10, 11], "600 K": [16, 16, 16, 17], "900 K": [20, 20, 20, 21]}, "seebeck_mass_in_electron_masses": {"300 K": [8.8, 8.8, 8.7, 7.9], "600 K": [6.4, 6.4, 6.4, 6.0], "900 K": [6.0, 6.0, 6.0, 5.9]}, "highest_power_factor_over_relaxation_time_1e10_W_per_m_K2_s": {"300 K": 7.8, "600 K": 8.3, "900 K": 9.8}, "doping_at_that_power_factor_per_cm3": {"300 K": 8e+20, "600 K": 1e+21, "900 K": 1e+21}, "seebeck_coefficient_at_that_power_factor_microvolt_per_K": {"300 K": 194, "600 K": 226, "900 K": 272}, "gap_of_these_bands_eV": 4.5}, "structure": {"cell": {"a": 5.232, "c": 7.496}, "sites": [["Ca", "1a", 0, 0, 0], ["Al", "2d", "1/3", "2/3", 0.2737], ["Ge", "2d", "1/3", "2/3", 0.727], ["O", "2d", "1/3", "2/3", 0.5005], ["O", "6g", 0.0009, 0.3747, 0.8121]], "relaxed_in": "r²SCAN", "starting_structure": "a calculated one, made by putting other elements into a structure from the Materials Project or the Crystallography Open Database and relaxing it with the learned potential PET-OMat"}, "ground_state": {"method": "r²SCAN", "program": "dft", "energy_above_hull_meV_per_atom": 42, "magnetic_order": "none"}, "notes_on_the_results": {"notes": ["The holes are so heavy that they may hop rather than move in bands, which the calculation assumes.", "The bands have a gap of 4.50 eV, against a gap of 4.50 eV without spin–orbit coupling.", "Within 0.3 eV of their top, the valence bands have maxima at a point near k = (0.67, −0.33, 0.4) (2 valleys) and at Γ (one valley, 0.11 eV lower). Here k is in the reciprocal axes of the conventional cell. Valleys with a barrier of under 15 meV between them count as one.", "The highest power factor is sought among the dopings of 10¹⁷ to 10²¹ per cm³ that give the coefficient the carriers' own sign, and leave the Fermi level within 0.5 eV of the gap. At 600 and 900 K it is still rising at one of those limits."]}, "run_times": {"this_property": ["r²SCAN+SOC single point with band energies, 2 runs (13 atoms, 48 k-points): 16 s (bands at 28 k-points) and 47 s (bands at 38 k-points) on 4 vCPUs (AMD EPYC).", "r²SCAN+SOC single point with band energies (13 atoms, 48 k-points, bands at 68 k-points): 3 s on one H100 GPU.", "BoltzTraP2, band interpolation and Boltzmann transport (13 atoms, 9 bands, 94 irreducible k-points): 4 s on 4 vCPUs (AMD EPYC).", "BoltzTraP2, band interpolation and search for valleys (13 atoms, 9 bands, 94 irreducible k-points): 2 s on 4 vCPUs (Intel Xeon).", "Together these used 4.6 vCPU-minutes and 3 s of an H100."]}}